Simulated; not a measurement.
{"formula": "WMoSi4", "space_group": "P4/mmm", "property": "relaxed structure and formation energy", "method": {"name": "r²SCAN", "program": "our DFT code", "known_error": "On alloys and other crystals with few anions or none in our tests, it missed measured formation enthalpies by 0.05 eV per atom and volumes by 1.5% on average. Its competing phases and elements may have used one too. Put on one zero, their energies agreed within 0.13 meV per atom in nine of ten, but about one magnetic run in fifty ended in another state."}, "notes": ["A learned potential took the relaxation's first steps, and DFT finished it. No distortion of lower symmetry was looked for, except any that an order of spins or orbitals brings, so the crystal may be unstable against one.", "The values with spin–orbit coupling rest on a further run, with no atom moved. All the others leave it out. In our tests on six compounds, our DFT code and VASP differed by 0.01 eV per atom on average in the coupling's effect on the formation energy.", "The hull is built from a list of measured and predicted phases of these elements, in the same method. Most of those were relaxed by a learned potential and then loosely by DFT, which in a few left the potential's cell as it was.", "In our tests the cohesive energies of 22 transition metals missed by 0.4 eV per atom on average, and a compound carries its elements' errors in proportion.", "The states at the Fermi level are averaged over about 0.1 eV.", "A label such as Si1 counts that element's sites, in the structure's order.", "The formation energy is relative to bcc W, bcc Mo and diamond Si.", "Our list of phases has no other structure of this formula, so none was compared.", "The relaxed crystal is itself among the listed phases, one from the Materials Project."], "structure": {"cell": {"a": 3.206, "c": 7.812}, "sites": [["W", "1a", 0, 0, 0], ["Mo", "1d", 0.5, 0.5, 0.5], ["Si", "2g", 0, 0, 0.3354], ["Si", "2h", 0.5, 0.5, 0.1655]], "relaxed_in": "r²SCAN", "before_relaxation": {"source": "a calculated one from the Materials Project", "space_group": "P4/mmm", "cell": {"a": 3.209, "c": 7.808}, "sites": [["W", "1a", 0, 0, 0], ["Mo", "1d", 0.5, 0.5, 0.5], ["Si", "2g", 0, 0, 0.3355], ["Si", "2h", 0.5, 0.5, 0.1655]]}}, "values": {"formation_energy_eV_per_atom": -0.392, "energy_above_hull_meV_per_atom": 0, "cohesive_energy_eV_per_atom": 5.77, "band_gap_eV": 0.0, "states_at_fermi_level_per_eV_per_atom": 0.07, "unenhanced_sommerfeld_coefficient_mJ_per_K2_per_mol_of_atoms": 0.16, "density_g_per_cm3": 8.11, "volume_Å3_per_atom": 13.39, "magnetic_order": "none", "formation_energy_with_spin_orbit_eV_per_atom": -0.38, "band_gap_with_spin_orbit_eV": 0.0, "states_at_fermi_level_with_spin_orbit_per_eV_per_atom": 0.07, "dimensions_of_bonding": 3, "is_polar": false, "nearest_neighbours_Å": {"Si–Si": 2.57, "Mo–Si": 2.61, "W–Si": 2.61}, "neighbours": {"W": "10 Si (8 at 2.61 and 2 at 2.62 Å) and 4 W at 3.21 Å", "Mo": "10 Si at 2.61 Å and 4 Mo at 3.21 Å", "Si1": "5 Si (1 at 2.57 and 4 at 2.63 Å), 4 Mo at 2.61 Å and 1 W at 2.62 Å", "Si2": "5 Si (1 at 2.59 and 4 at 2.63 Å), 4 W at 2.61 Å and 1 Mo at 2.61 Å"}, "lowest_mixture_of_other_formulas": [{"formula": "W2MoSi6", "space_group": "C2/m", "share_of_atoms": 0.6, "formation_energy_eV_per_atom": -0.366, "structure_is_from": "our own calculations"}, {"formula": "WMo3Si8", "space_group": "P4/mmm", "share_of_atoms": 0.4, "formation_energy_eV_per_atom": -0.432, "structure_is_from": "our own calculations"}], "energy_above_that_mixture_meV_per_atom": 0}, "notes_on_the_results": {"notes": ["No lower state came from starting with parallel spins.", "Its electrons could fill whole bands, but these overlap the next by at least 1.25 eV."]}, "run_times": {"relaxation_and_ground_state": ["The learned potential PET-MAD, first guess at the structure, which DFT may not use (6 atoms): 12 s on 4 vCPUs (AMD EPYC).", "Our DFT code, r²SCAN single point, 5 runs (6 atoms): from 3 s to 11 s (both of those: 384 k-points, spin-polarised, light settings) on 4 vCPUs, summing to 33 s.", "Our DFT code, r²SCAN relaxation, 2 runs (6 atoms): 19 s (486 k-points, 5 steps) and 24 s (1,152 k-points, 4 steps) on 4 vCPUs.", "Our DFT code, r²SCAN single point with band energies (6 atoms, 576 k-points, bands at 234 k-points): 6 s on 4 vCPUs (AMD EPYC 9R45).", "Our DFT code, r²SCAN single point with density of states (6 atoms, 324 k-points, 2,592-point k-mesh for the density of states): 11 s on 4 vCPUs (AMD EPYC 7R13).", "Our DFT code, r²SCAN+SOC single point with density of states (6 atoms, 324 k-points, 2,592-point k-mesh for the density of states): 21 s on 4 vCPUs (AMD EPYC 9R45).", "Together these used 8.4 vCPU-minutes."]}}